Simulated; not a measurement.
{"formula": "Al2O3", "space_group": "R-3c", "property": "band gap", "method": {"name": "HSE06, without phonons or spin–orbit coupling, but for the values that name the coupling", "program": "dft"}, "structure": {"cell": {"a": 4.759, "c": 12.995}, "sites": [["Al", "12c", 0, 0, 0.1481], ["O", "18e", 0.3064, 0, 0.25]], "relaxed_in": "r²SCAN", "starting_structure": "a measured one from the Crystallography Open Database"}, "values": {"band_gap_eV": 8.1, "gap_type": "direct", "valence_top_at": "Γ", "conduction_bottom_at": "Γ", "least_direct_gap_eV": 8.1, "band_gap_with_spin_orbit_eV": 8.09}, "measured": ["The measured band gap is 8.81 ± 0.15 eV, at an unstated temperature, by x-ray photoelectron energy loss, on a homoepitaxial film, taken here to be of the form with space group R-3c (Bhuiyan et al., 2021).", "Another published value of the band gap is 9.57 eV, at an unstated temperature, by vacuum ultraviolet spectroscopy, taken here to be of the form with space group R-3c (quoted by Urquiza et al., arXiv:2301.04199, 2023).", "The measured optical gap is about 8.8 eV, at an unstated temperature, taken here to be of the form with space group R-3c (quoted by Moreira et al., ACS Omega, 2026).", "A measured gap includes the effects of vibrations and of spin–orbit coupling, which usually narrow it, and an optical one is lower again by the exciton's binding. Where the gap is indirect, a value that isn't said to be direct or indirect may be the lowest direct gap.", "A measured optical gap includes the effect of vibrations, which usually narrow it, by as much as 1 eV in the widest gaps. The exciton's binding lowers it too, and only some calculations include that. It can lie above a calculated one where the gap is indirect or forbidden, or where it is read from a Tauc plot, which depends on the kind of transition that is assumed.", "Measured: band gap 9.0 eV (sapphire).", "Measured: band gap 8.8 eV (α, direct).", "Measured: band gap 8.7 eV (hR10, ceramic, >99% purity).", "Measured: band gap 8.8 eV.", "Measured: band gap 8.8 eV (α (sapphire)).", "Measured: band gap 9.0 eV (α (corundum), approximate value)."], "ground_state": {"method": "r²SCAN", "program": "dft", "energy_above_hull_meV_per_atom": 0, "band_gap_eV": 7.14, "magnetic_order": "none"}, "notes_on_the_results": {"notes": ["The gap with spin–orbit coupling is HSE06's, less the 0.01 eV that the coupling takes from the gap in r²SCAN on this structure."], "on_the_method": {"known_error": "In our tests on 19 crystals other than halides to which it gave over 6 eV, HSE06 missed the measured gap, mostly an edge of absorption, by 0.65 eV on average, and was usually too narrow."}}, "run_times": {"this_property": ["HSE06 single point with band energies (10 atoms, 4×4×4 k-mesh, bands at 1 k-point): 11 s on 16 vCPUs (Intel Xeon).", "r²SCAN+SOC single point with band energies (10 atoms, 100 k-points, with a search for the band edges): 21 s on 16 vCPUs (Intel Xeon).", "Together these used 8.5 vCPU-minutes.", "Of these, the runs added for a study of the band edges with spin–orbit coupling used 5.6 vCPU-minutes."]}}